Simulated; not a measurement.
{"formula": "CaGeF6", "space_group": "Fm-3m", "property": "Seebeck coefficient against doping and temperature", "of": {"carriers": "electrons"}, "method": {"name": "Boltzmann equation at a constant relaxation time, on HSE06's bands with spin–orbit coupling, as our own script fitted them to its levels and r²SCAN's", "program": "The DFT code and BoltzTraP2 26.3.1", "known_error": "In our only tests with gaps over 1 eV in r²SCAN, on three oxides and TiCoSb, whose gaps reach 2.2 eV, it fell short of all 14 measured coefficients, typically by a third."}, "notes": ["BoltzTraP2 interpolated the bands from 32 k-points that symmetry leaves distinct, and misses further points near the edges by about 1 meV.", "Each mass is that of one parabolic band with as many electrons and the same conductivity or Seebeck coefficient.", "While one sign of carrier conducts, the coefficient depends on how the relaxation time changes with energy, and not on its length. The second set of values has scattering in proportion to the density of states, which in doped crystals missed measurements by more, nearly always falling short, and sometimes had the wrong sign.", "The highest power factor is sought among the dopings of 10¹⁷ to 10²¹ per cm³ that give the coefficient the carriers' own sign, and leave the Fermi level within 0.5 eV of the gap.", "Doping only moves the Fermi level in the static crystal's bands, which is crude at 10²¹ per cm³. Phonon drag and polarons are left out, and whether the crystal can be so doped or so heated isn't calculated.", "The remaining notes are on the crystal's structure and ground state.", "The gap of a halide in r²SCAN is typically 25 to 35% too narrow, by our tests."], "caution": "Some of these results are doubtful; see the notes after them.", "structure": {"cell": {"a": 8.081}, "sites": [["Ca", "4a", 0, 0, 0], ["Ge", "4b", 0.5, 0.5, 0.5], ["F", "24e", 0.2776, 0, 0]], "relaxed_in": "r²SCAN", "starting_structure": "a calculated one from the Open Quantum Materials Database"}, "values": {"net_doping_per_cm3": [1e+18, 1e+19, 1e+20, 1e+21], "seebeck_coefficient_microvolt_per_K": {"300 K": [-437, -243, -86, null], "600 K": [-527, -330, -149, -40], "900 K": [-580, -383, -194, -59]}, "seebeck_coefficient_with_scattering_by_density_of_states_microvolt_per_K": {"300 K": [-387, -198, -58, null], "600 K": [-478, -283, -110, -14], "900 K": [-529, -332, -148, -22]}, "conductivity_over_relaxation_time_1e18_per_ohm_m_s": {"300 K": [0.043, 0.43, 4.2, null], "600 K": [0.042, 0.42, 4.1, 34], "900 K": [0.041, 0.41, 4.0, 33]}, "fermi_level_above_the_conduction_band_bottom_eV": {"300 K": [-0.07, 0.0, 0.12, null], "600 K": [-0.19, -0.06, 0.1, 0.5], "900 K": [-0.33, -0.15, 0.06, 0.49]}, "conductivity_mass_in_electron_masses": {"300 K": [0.65, 0.66, 0.68, null], "600 K": [0.67, 0.67, 0.69, 0.83], "900 K": [0.69, 0.7, 0.71, 0.85]}, "seebeck_mass_in_electron_masses": {"300 K": [0.64, 0.64, 0.65, null], "600 K": [0.65, 0.65, 0.65, 0.67], "900 K": [0.65, 0.65, 0.66, 0.67]}, "highest_power_factor_over_relaxation_time_1e10_W_per_m_K2_s": {"300 K": 3.3, "600 K": 9.2, "900 K": 16}, "doping_at_that_power_factor_per_cm3": {"300 K": 5e+19, "600 K": 1e+20, "900 K": 2e+20}, "seebeck_coefficient_at_that_power_factor_microvolt_per_K": {"300 K": -130, "600 K": -136, "900 K": -139}, "gap_of_these_bands_eV": 8.81}, "ground_state": {"method": "r²SCAN", "program": "dft", "energy_above_hull_meV_per_atom": 7, "magnetic_order": "none"}, "notes_on_the_results": {"notes": ["The bands are r²SCAN's, corrected by a fit to HSE06's own levels at 39 k-points. Near the edges the fit misses a point that is left out of it by about 1 meV, on average.", "The bands have a gap of 8.81 eV, against a gap of 7.36 eV in r²SCAN with spin–orbit coupling.", "Within 0.3 eV of their bottom, the conduction bands have minima at Γ (one valley).", "A null Seebeck coefficient at one doping is where the Fermi level would lie over 0.5 eV beyond the gap, which wasn't calculated.", "The remaining notes are on the crystal's structure and ground state.", "The crystal lies 7 meV per atom above another structure of this formula, one built by analogy with a form of CaSnF₆, in space group R-3."]}, "run_times": {"this_property": ["r²SCAN+SOC single point with band energies, 3 runs (8 atoms, 4×4×4 k-mesh): from 7 s (bands at 8 k-points) to 12 s (bands at 20 k-points) on 4 vCPUs, summing to 28 s.", "r²SCAN+SOC single point with band energies (8 atoms, 4×4×4 k-mesh, bands at 38 k-points): 13 s on 16 vCPUs (Intel Xeon).", "Gaussian-process model of a hybrid's correction to the bands, 3 runs: 1 s each on 4 vCPUs (AMD EPYC), summing to 3 s.", "HSE06+SOC single point with band energies, 2 runs (8 atoms, 4×4×4 k-mesh, light settings): 61 s (bands at 13 k-points) and 68 s (bands at 18 k-points) on 16 vCPUs (Intel Xeon).", "BoltzTraP2, band interpolation and Boltzmann transport (8 atoms, 10 bands, 32 irreducible k-points): 7 s on 4 vCPUs (AMD EPYC).", "BoltzTraP2, band interpolation and search for valleys (8 atoms, 10 bands, 32 irreducible k-points): 3 s on 4 vCPUs (AMD EPYC).", "Together these used 41 vCPU-minutes."]}}